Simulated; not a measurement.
{"formula": "Mg2Ni7", "space_group": "C2/m", "property": "electric field gradients and quadrupole couplings", "method": {"name": "r²SCAN", "program": "our DFT code", "known_error": "In our tests on 74 crystals, none a known magnet or with a U, 83 quadrupole couplings lay typically 10% from the measured ones, but small ones can be far off, and in four salts with nearly degenerate d orbitals Fe's Mössbauer splittings were mostly 1.6 to 3 times too large."}, "notes": ["The gradients are for atoms at rest. Vzz is the tensor's principal value of largest size. A coupling is the size of eQVzz/h, for the isotope's tabulated quadrupole moment Q (Stone, IAEA, INDC(NDS)-0833, 2021). A site's number counts its element's sites in the structure's order.", "The gradients are those of the magnetic state, whose order, uneven filling of the orbitals or slight distortion can give a site a gradient or an asymmetry that the structure's symmetry forbids. Where it makes a site's atoms differ, the largest is given. An NQR line leaves out the hyperfine field of that order, which would split it.", "The remaining notes are on the crystal's structure and ground state.", "r²SCAN can give a metal moments that are too large, or that the real one lacks, and can choose the wrong order."], "caution": "Some of these results are doubtful; see the notes after them.", "structure": {"cell": {"a": 4.626, "b": 8.024, "c": 6.115, "beta": 105.33}, "sites": [["Mg", "4i", 0.4099, 0, 0.7341], ["Ni", "2a", 0, 0, 0], ["Ni", "4e", 0.25, 0.25, 0], ["Ni", "8j", 0.1134, 0.1682, 0.3435]], "relaxed_in": "r²SCAN", "starting_structure": "a calculated one, made by putting other elements into a structure from the Materials Project or the Crystallography Open Database and relaxing it with the learned potential PET-OMat"}, "values": {"sites": {"Mg": {"Vzz_1e21_V_per_m2": 1.01, "asymmetry": 0.13, "Vzz_axis": "along c", "isotope": "25Mg", "quadrupole_coupling_size_MHz": 4.85, "highest_NQR_line_MHz": 1.45}, "Ni1": {"Vzz_1e21_V_per_m2": 0.58, "asymmetry": 0.4, "isotope": "61Ni", "quadrupole_coupling_size_MHz": 2.29, "highest_NQR_line_MHz": 1.17}, "Ni2": {"Vzz_1e21_V_per_m2": -1.49, "asymmetry": 0.65, "isotope": "61Ni", "quadrupole_coupling_size_MHz": 5.82, "highest_NQR_line_MHz": 3.11}, "Ni3": {"Vzz_1e21_V_per_m2": 1.52, "asymmetry": 0.71, "isotope": "61Ni", "quadrupole_coupling_size_MHz": 5.95, "highest_NQR_line_MHz": 3.21}}}, "ground_state": {"method": "r²SCAN", "program": "our DFT code", "energy_above_hull_meV_per_atom": 53, "magnetic_order": "ferromagnetic"}, "notes_on_the_results": {"notes": ["The gradient at Ni1, Ni2 and Ni3 is less sure than the known error says. In our repeats of gradients over 0.3 × 10²¹ V/m² that passed our other checks, our DFT code's and VASP's sizes differed by over a quarter at 17 of 48 sites of Ni and 12 of 44 of Ir, against 4% of all others.", "At Ni1, Ni2 and Ni3, a coarser mesh of k-points may change the gradient by up to a quarter, or by 0.04 × 10²¹ V/m² where it is small."]}, "run_times": {"this_property": ["Our DFT code, r²SCAN single point with electric field gradients, 2 runs (9 atoms, spin-polarised): 97 s (1,728 k-points) and 3.2 min (3,600 k-points) on 16 vCPUs (AMD EPYC)."]}}